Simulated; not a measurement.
{"formula": "SrZn2P2", "space_group": "P-3m1", "property": "refractive index and optical absorption", "method": {"name": "r²SCAN by independent particles, moved to HSE06's gap, without excitons, local fields, phonons or spin–orbit coupling", "program": "dft", "known_error": "In our tests on 54 crystals with direct gaps over 1.2 eV, it missed the refractive index measured below the gap by 3% on average, while Abbe numbers were about a quarter too high, and absorption near the edge was often only half the measured."}, "notes": ["The onsets share the error of HSE06's gap. In our tests on 150 semiconductors to which it gave 1 to 4 eV, HSE06 missed the measured gap by 0.3 eV on average, and was up to about 1 eV too narrow in ionic ones."], "caution": "Some of these results are doubtful; see the notes after them.", "structure": {"cell": {"a": 4.08, "c": 7.101}, "sites": [["Sr", "1a", 0, 0, 0], ["Zn", "2d", "1/3", "2/3", 0.3708], ["P", "2d", "1/3", "2/3", 0.7243]], "relaxed_in": "r²SCAN", "starting_structure": "a calculated one from the Materials Project"}, "values": {"refractive_index_at_long_wavelengths": 2.99, "electronic_permittivity": 8.95, "refractive_index_at_589_nm": 3.39, "birefringence_at_long_wavelengths": 0.02, "birefringence_at_589_nm": 0.002, "abbe_number": null, "onset_of_direct_absorption_at_1_per_μm_eV": 2.48, "onset_above_band_gap_eV": 1.01, "onset_of_direct_absorption_at_10_per_μm_eV": 2.93, "direct_absorption_at_589_nm_per_μm": 0.34, "efficiency_of_an_ideal_solar_cell_0.5_μm_thick_by_direct_absorption_percent": 9.9}, "measured": ["The measured optical gap is 1.7 eV, an indirect gap, at an unstated temperature, from a diffuse-reflectance Tauc plot, on a powder, taken here to be of the form with space group P-3m1 (Katsube and Nose, High Temperature Materials and Processes, 2022).", "A measured optical gap includes the effect of vibrations, which usually narrow it, by as much as 1 eV in the widest gaps. The exciton's binding lowers it too, and only some calculations include that. It can lie above a calculated one where the gap is indirect or forbidden, or where it is read from a Tauc plot, which depends on the kind of transition that is assumed."], "ground_state": {"method": "r²SCAN", "program": "dft", "energy_above_hull_meV_per_atom": 0, "magnetic_order": "none"}, "notes_on_the_results": {"notes": ["Every transition is moved up by 0.52 eV, which makes the least direct gap 1.79 eV, as in HSE06. The band gap in HSE06 is 1.47 eV, and without phonons nothing is absorbed between the two.", "The transition across r²SCAN's least direct gap, at Γ, is forbidden or nearly so: its Kane energy 2|p|²/m is under 0.01 eV. The first transition at that point whose mean Kane energy is 1 eV or more lies 0.66 eV higher.", "Direct absorption that is under 1 per μm, but can still matter in a thick piece, begins at the least direct gap of 1.79 eV.", "The polarisations' onsets lie close together: their spread, from where one reaches 1 per μm to where all do, is 0.04 eV.", "Up to 9 eV, the mean ε₂, smoothed, has a peak of 17 at 4.2 eV.", "Light of 589 nm lies above the direct gap, so the index there is the real part of a complex one, which we haven't tested and which can change fast with the wavelength. The mean index rises by 0.4402 from 656 to 486 nm, for an Abbe number of 5.4, which doesn't count, since the crystal absorbs at or near those wavelengths.", "Sunlight (AM1.5G) offers 30.0 mA/cm² above the band gap of 1.47 eV, of which a film 500 nm thick on a mirror, with no reflection at its front, absorbs 9.4. With only the radiative loss of a perfect absorber with that gap, a film's efficiency would be 9.9%. That counts only direct absorption. With so indirect a gap a real film also absorbs with a phonon's help, as silicon does, and could be far more efficient.", "The remaining notes are on the crystal's structure and ground state.", "At its size, the gap in r²SCAN is typically 20 to 40% too narrow, by our tests, and can be under half the real one."]}, "run_times": {"this_property": ["HSE06 single point with band energies (5 atoms, 196 k-points, bands at 1 k-point): 11 s on 16 vCPUs (AMD EPYC).", "r²SCAN single point with independent-particle optics, 2 runs (5 atoms, 196 k-points): 4 s (1 k-point for the optics, 13 empty bands) and 75 s (26 empty bands) on 4 vCPUs (AMD EPYC).", "Together these used 8.2 vCPU-minutes."]}}